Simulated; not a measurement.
{"formula": "YHfF7", "space_group": "P2_1", "property": "elastic stiffness", "method": {"name": "r²SCAN, from the stresses under strains of about 1% with the atoms relaxed, at 0 K", "program": "dft", "known_error": "In our tests of r²SCAN on semiconductors and insulators without moments, the bulk modulus was typically 6% from the measured one (167 crystals), and the shear modulus 4%, mostly too high (57)."}, "notes": ["The constants are the independent ones, in Voigt's notation, with x along a and y in the plane of a and b.", "The first three moduli are a polycrystal's, as Hill's means of Reuss's and Voigt's bounds, and they give the sound speeds and the Debye temperature. The hydrostatic bulk modulus is a single crystal's, in the limit of zero pressure. The minimum conductivity is Cahill's estimate of what vibrations alone would carry in the same solid fully disordered, at high temperature, and isn't the crystal's.", "An elastically stable crystal can still have unstable vibrations.", "The values leave out spin–orbit coupling.", "The remaining notes are on the crystal's structure and ground state.", "The gap of a halide in r²SCAN is typically 25 to 35% too narrow, by our tests."], "caution": "Some of these results are doubtful; see the notes after them.", "structure": {"cell": {"a": 6.021, "b": 5.748, "c": 8.196, "beta": 103.04}, "sites": [["Y", "2a", 0.153, 0, 0.1872], ["Hf", "2a", 0.3154, 0.9922, 0.7256], ["F", "2a", 0.04, 0.2955, 0.0186], ["F", "2a", 0.0686, 0.2299, 0.7086], ["F", "2a", 0.0999, 0.7222, 0.7089], ["F", "2a", 0.2662, -0.0019, 0.4767], ["F", "2a", 0.3629, 0.9898, 0.9748], ["F", "2a", 0.4395, 0.2535, 0.2655], ["F", "2a", 0.4337, 0.729, 0.2546]], "relaxed_in": "r²SCAN", "starting_structure": "a calculated one from the Materials Project"}, "values": {"bulk_modulus_GPa": 54.4, "shear_modulus_GPa": 32.7, "young_modulus_GPa": 81.7, "poisson_ratio": 0.25, "elastically_stable": true, "elastic_constants_GPa": {"C11": 98.6, "C12": 57.8, "C13": 25.5, "C22": 71.2, "C23": 17.9, "C33": 138, "C44": 28.3, "C55": 24.7, "C66": 79.1, "C15": 6.1, "C25": 13.1, "C35": -6.8, "C46": 3.9}, "density_g_per_cm3": 4.81, "hydrostatic_bulk_modulus_GPa": 52.0, "bulk_modulus_bounds_GPa": [52.0, 56.7], "shear_modulus_bounds_GPa": [25.2, 40.2], "universal_anisotropy_index": 3.1, "bulk_over_shear_modulus": 1.66, "young_moduli_along_x_y_z_GPa": [50.1, 33.3, 127], "linear_compressibilities_along_x_y_z_per_TPa": [2.09, 12.1, 5.02], "longitudinal_sound_speed_km_per_s": 4.51, "transverse_sound_speed_km_per_s": 2.61, "mean_sound_speed_km_per_s": 2.89, "debye_temperature_K": 347, "minimum_lattice_thermal_conductivity_W_per_m_K": 0.88}, "ground_state": {"method": "r²SCAN", "program": "dft", "energy_above_hull_meV_per_atom": 14, "magnetic_order": "none"}, "notes_on_the_results": {"notes": ["The crystal is so anisotropic that its polycrystal's shear modulus, and what follows from that, is only a rough guide."]}, "run_times": {"this_property": ["r²SCAN relaxation in a fixed cell for the elastic constants, 7 runs (18 atoms, 72 k-points): from 22 s to 56 s (both of those: 6 steps) on 16 vCPUs, summing to 4.6 min.", "r²SCAN relaxation in a fixed cell for the elastic constants, 2 runs (18 atoms, 72 k-points): 3 s (4 steps) and 4 s (5 steps) on one H100 GPU.", "Together these used 74 vCPU-minutes and 8 s of an H100."]}}